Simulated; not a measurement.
{"formula": "TlCu2NbS4", "space_group": "Ama2", "property": "spin–orbit splittings at the band edges", "method": {"name": "r²SCAN with spin–orbit coupling", "program": "dft", "known_error": "In our tests on 11 semiconductors with no atom heavier than tellurium, r²SCAN's split-off energies were typically 5% under the measured ones (in Carrier and Wei, arXiv:cond-mat/0403409), while its gaps are usually too narrow, and its spin splittings have had only one test against measurement (Sakano et al., arXiv:1205.3005)."}, "notes": ["The bands, and so the gap, were made self-consistent with spin–orbit coupling, with no atom moved.", "Coordinates of k are in the reciprocal axes of the conventional cell.", "The remaining notes are on the crystal's structure and ground state.", "r²SCAN puts Cu's and Ag's filled d levels too high, so such a compound's gap is typically 0.6 to 1.1 eV too narrow, and can close.", "With spin–orbit coupling a gap in r²SCAN is usually too narrow, so it needn't be nearer the real one than the gap without."], "values": {"r²SCAN_gap_without_the_coupling_eV": 1.77, "r²SCAN_gap_with_the_coupling_eV": 1.62, "valence_top_at": "zone-boundary point k = (0, 1, 0)", "conduction_bottom_at": "near k = (0, 0.75, 0)", "valence_spin_splitting_meV": 0, "valence_spin_splitting_coefficient_α_eV_Å": "under 0.05", "conduction_spin_splitting_meV": 140, "conduction_spin_splitting_coefficient_α_eV_Å": 0.94}, "structure": {"cell": {"a": 7.394, "b": 18.354, "c": 5.517}, "sites": [["Tl", "4b", 0.25, 0.1814, 0], ["Cu", "4a", 0, 0, 0.2321], ["Cu", "4b", 0.25, 0.3948, 0.2132], ["Nb", "4b", 0.25, 0.388, 0.713], ["S", "4b", 0.25, 0.2908, 0.4541], ["S", "4b", 0.25, 0.4933, 0.477], ["S", "8c", 0.0009, 0.1055, 0.4594]], "relaxed_in": "r²SCAN", "starting_structure": "a guess, made by putting other elements into another crystal's structure, and relaxing or resizing it with learned potentials"}, "ground_state": {"method": "r²SCAN", "program": "dft", "energy_above_hull_meV_per_atom": 0, "magnetic_order": "none"}, "notes_on_the_results": {"notes": ["Without the coupling, neither edge is a threefold level that lies clear of the other bands, so no split-off energy is given.", "Spins at the valence edge: the band's two branches lie within 1 meV of each other. Near the zone-boundary point k = (0, 1, 0) they have no splitting that is linear in k, or one with a coefficient under 0.05 eV Å. The fit gives about 0.022, which is too small to be resolved here.", "Spins at the conduction edge: the band's two branches lie 139 meV apart. The edge lies 0.086 Å⁻¹ from the zone-boundary point k = (0, 1, 0), where time reversal makes them meet, and 38 meV lower than the band there. Near that point they part by 2αk, with a linear coefficient α of 0.94 eV Å along [0 1 0], 0.44 along [1 0 0], and next to nothing at right angles to both. The spins keep mostly to one axis, along [1 0 0]. Their component along it makes up 99% of their squared length, with each direction of k weighted by its splitting squared. But the spin–orbit field that splits the branches keeps less to one axis than the spins do, since they follow it more fully along some axes than along others. The field's share, which is the largest α² over the sum of α² along α's three principal axes, is 82%, and counts as the overall share. Rashba's pattern makes up 42% of the spins' squared length, with the same weights."]}, "run_times": {"this_property": ["r²SCAN+SOC single point with band energies (16 atoms, 24 k-points, with a search for the band edges over many further k-points): 82 s on 16 vCPUs (AMD EPYC)."]}}